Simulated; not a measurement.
{"formula": "La2ScAg", "space_group": "P4mm", "property": "orbital make-up of the electronic states", "method": {"name": "r²SCAN, with Löwdin's projections of the states", "program": "our DFT code", "known_error": "In our tests on 61 crystals, our DFT code and VASP agreed within 0.05 eV on a centre and 1 point on a share nine times in ten, but another choice of orbitals often changes a share by 10 to 60% of itself, and typically moves a centre by 0.1 eV, or by 0.3 for an early metal's d and 0.7 for a metal's p."}, "notes": ["Our DFT code projects the states on free atoms' orbitals, made orthogonal by Löwdin's method, and our own script averages over energy, so counts and shares are approximate.", "A shell's centre is the mean energy of the middle 80% of its filled states, over all its element's atoms, and its marks are the means around their 10% and 90% points. Its count includes its share of the bonds, so a formally empty shell has one too.", "Energies are from the Fermi level, and states are counted down to −12 eV, or −17 for La 5d and Sc 3d. A shell may have gaps between its marks, so its centre is a mean and needn't be a level. Weight in a distant band can pull a mark far out, and the centre too.", "Densities of states are of both spins, and are converged to about 5%, except beside narrow peaks and in dips. Those at the Fermi level are averaged over about 0.1 eV, so beside a steep edge they take in its tail.", "The rest of the states lies in shells that aren't named, such as most elements' outer s, or in no orbital, as between the atoms. Most metals' empty p shells aren't projected on, so their neighbours' counts and shares take in part of that weight.", "The d shells of La and Sc are wide enough to take in part of the neighbours' states, so their weight in the filled states and at the Fermi level can be too high.", "The f shell of La is empty in the free atom, so its count is mixed in from other states, and its weight in the filled states and at the Fermi level depends much on the projection.", "The remaining notes are on the crystal's structure and ground state.", "r²SCAN can give a metal moments that are too large, or that the real one lacks, and can choose the wrong order."], "values": {"filled_shells": {"La 5d": {"electrons_per_atom": 2.4, "centre_eV": -1.03, "lower_mark_eV": -2.8, "upper_mark_eV": -0.2}, "La 4f": {"electrons_per_atom": 0.1, "centre_eV": -0.68, "lower_mark_eV": -2.4, "upper_mark_eV": -0.1}, "Sc 3d": {"electrons_per_atom": 1.7, "centre_eV": -1.08, "lower_mark_eV": -4.1, "upper_mark_eV": -0.2}, "Ag 4d": {"electrons_per_atom": 9.7, "centre_eV": -5.11, "lower_mark_eV": -5.4, "upper_mark_eV": -4.8}}, "states_at_the_fermi_level_per_eV_per_atom": 0.86, "mean_states_per_eV_per_atom_in_ranges_from_the_fermi_level": {"−1.5 to 0 eV": 1.07, "−0.3 to 0 eV": 0.99, "0 to 0.3 eV": 0.89, "0 to 1.5 eV": 1.38}, "shares_at_the_fermi_level_percent": {"La 5d": 49, "Sc 3d": 26, "La 4f": 6, "Ag 4d": 1, "the rest": 18}, "states_at_the_fermi_level_per_eV_per_atom_of_its_element": {"La 5d": 0.85, "La 4f": 0.1, "Sc 3d": 0.88, "Ag 4d": 0.046}}, "structure": {"cell": {"a": 3.623, "c": 8.787}, "sites": [["La", "1a", 0, 0, 0], ["La", "1b", 0.5, 0.5, 0.3145], ["Sc", "1a", 0, 0, 0.5895], ["Ag", "1b", 0.5, 0.5, 0.751]], "relaxed_in": "r²SCAN", "starting_structure": "a calculated one from the Alexandria database"}, "ground_state": {"method": "r²SCAN", "program": "our DFT code", "energy_above_hull_meV_per_atom": 38, "magnetic_order": "antiferromagnetic"}, "notes_on_the_results": {"notes": ["Within 1.5 eV of the Fermi level the density of states, per eV and atom and averaged over about 0.1 eV, is highest (2.21) at the upper end of that range. Within 1.5 eV of the Fermi level it is lowest (0.76) at −1.40 eV."]}, "run_times": {"this_property": ["Our DFT code, r²SCAN single point with density of states (8 atoms, 300 k-points, 1,296-point k-mesh for the density of states, spin-polarised): 1.9 min on 16 vCPUs (AMD EPYC)."]}}